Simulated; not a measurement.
{"formula": "Y5HfAs6", "space_group": "C2/m", "property": "plasma frequency and Fermi velocity", "method": {"name": "r²SCAN", "program": "The DFT code and BoltzTraP2 26.3.1", "known_error": "In our tests on 28 metals, its plasma frequencies missed the measured ones by 13% in the median and were mostly too high, most of all in the magnets Fe and FeSn, at 1.7 and 2.6 times the measured."}, "notes": ["BoltzTraP2 interpolated the bands from 214 irreducible k-points. The sums over the Fermi surface are at 300 K, without spin–orbit coupling. The plasma frequency is Drude's, unscreened. All electrons are taken to have one mean free path λ, which isn't calculated. Correlations that make electrons heavier are left out."], "structure": {"cell": {"a": 7.034, "b": 12.172, "c": 7.03, "beta": 109.55}, "sites": [["Y", "2a", 0, 0, 0], ["Y", "4g", 0, 0.3305, 0], ["Y", "4h", 0, 0.1658, 0.5], ["Hf", "2d", 0, 0.5, 0.5], ["As", "4i", 0.26, 0, 0.7443], ["As", "8j", 0.2417, 0.3389, 0.7423]], "relaxed_in": "r²SCAN", "starting_structure": "a calculated one from the Alexandria database"}, "values": {"plasma_frequency_eV": 3.27, "rms_fermi_velocity_1e5_m_per_s": 7.52, "resistivity_times_mean_free_path_1e-16_ohm_m2": 35.2, "lowest_plasma_frequency_eV": 3.18, "highest_plasma_frequency_eV": 3.42, "resistivity_times_mean_free_path_along_best_axis_1e-16_ohm_m2": 31.8, "resistivity_times_mean_free_path_along_worst_axis_1e-16_ohm_m2": 37.2}, "ground_state": {"method": "r²SCAN", "program": "dft", "energy_above_hull_meV_per_atom": 2, "magnetic_order": "none"}, "notes_on_the_results": {"notes": ["The plasma frequency is 3.42 eV at 6° from the normal to the bc plane, 3.21 at 6° from c and 3.18 along b, with a root mean square of 3.27. On their own k-mesh, these sums have 0.17 states per eV and atom at the Fermi level.", "The resistivity times λ is 31.8 × 10⁻¹⁶ Ω m² at 7° from the normal to the bc plane, 37.0 at 7° from c and 37.2 along b, with a harmonic mean of 35.2."]}, "run_times": {"this_property": ["r²SCAN single point with band energies, 3 runs (12 atoms, 180 k-points): from 15 s (bands at 84 k-points) to 31 s (bands at 320 k-points) on 16 vCPUs (AMD EPYC), summing to 68 s.", "BoltzTraP2, band interpolation and Boltzmann transport, 2 runs (12 atoms, 6 bands): 5 s (84 irreducible k-points) and 6 s (214 irreducible k-points) on 4 vCPUs (AMD EPYC).", "Together these used 19 vCPU-minutes."]}}